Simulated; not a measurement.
{"title": "A matched pair for the selective deposition of HfO₂: HfI₄, with pyridine as the inhibitor, on Cu(111) and on HfO₂", "precursor": "HfI₄ [hafnium tetraiodide]", "inhibitor": "pyridine", "co-reactant": "H₂O [water]", "series": ["Selective deposition: each precursor, after pyridine, on two surfaces. The first is bare Cu(111), and the second is amorphous HfO₂ with 6.7 OH per nm²", "Selective deposition: HfI₄ [hafnium tetraiodide], after each inhibitor, on two surfaces. The first is bare Cu(111), and the second is amorphous HfO₂ with 6.7 OH per nm²"], "method": "Plane-wave PAW DFT, on periodic slabs. Learned potentials quenched any glass and proposed the poses and paths, and r²SCAN+rVV10 refined the lowest, so it gives the structures, bond lengths and charges. The other functionals' energies are single points on those structures, with hybrids only where the slab has a gap. A lower pose or path may exist, and only a few sorts of first reaction were searched. On a layer those were up to three sorts at what is left of the surface, and one attack on the inhibitor.", "known_errors": "Such calculations failed our test of whether they predict a measured selectivity. A kinetic rule, which we fixed beforehand, turned their energies into a call of growth on one surface, on the other, or with no selectivity. It was right for 22 of 50 published cases (44%), where always saying “no selectivity” is right for 25. Of the 25 selective cases it got 6 and had 3 backwards, and it called 9 of the other 25 selective. Where all the functionals agreed it was right for 19 of 38. On 24 further cases it got 11, as does that same guess. This tests the slabs, the energies and that rule together, and says nothing of any one energy's accuracy. The simpler comparisons of rates that are given here weren't tested themselves, and neither they nor the methods' agreement should be read as a forecast of whether or where a film grows. Each surface is one small, ideal patch, which is taken to stay as it is. A rate is that of the most reactive site that was found, however scarce, so a face with few such sites can seem as reactive as one with many. Steps, grain boundaries, dirt, later reactions, the precursor's decomposition in the gas and the growth of nuclei are left out, so a ratio of first steps' rates isn't a film's selectivity. This method's transition states missed our check against measurements: r²SCAN+rVV10 put 18 of 19, mostly of small molecules on silicon and metals, lower against the gas than experiments do, and was off by 0.38 eV on average (76% of their mean size, or 3.7 decades in a rate at 250 °C), and rev-vdW-DF2 by 0.30 eV (59%). A second check judged r²SCAN+rVV10's mean errors by pass marks that we fixed beforehand. Its measurements are mostly of small molecules, and its desorptions mostly of weakly bound ones, near 200 K. The 55 free-energy barriers to desorption from metals were 22% off, mostly too high, which passes, but is no better than guessing one value for all (rev-vdW-DF2 was 30% off, mostly too low, and misses). Without Au and Ag r²SCAN+rVV10's error is 32%, which would miss. The 31 on bare oxides and graphite were 18% off, which passes (rev-vdW-DF2 was 29% off, and misses). The 20 prefactors of desorption were 1.5 decades off, mostly too high, which only just passes, but is no better than guessing one value for all. The 16 free-energy barriers to a first reaction on metals were 26% off, mostly too low, which misses (rev-vdW-DF2 was 26% off, mostly too low, and misses). The 14 free-energy barriers to a layer's decomposition on metals were 51% off, mostly too high, which misses, and is no better than guessing one value for all (rev-vdW-DF2 was 50% off, and misses). The worst was four times too high, in a perfect layer that left its fragments no free site, and 3 more layers gave no value. The 10 chances that a precursor reacts at a collision were 4.2 decades off, too high in 8, which misses, and is no better than guessing one value for all (rev-vdW-DF2 was 4.0 decades off, too high in 8, and misses). About half of those references are our estimates from the dose that saturates a face, whereas the calculation is for its best site. The 12 chances that H₂ or CH₄ reacts at a collision with a metal were 1.6 decades off, too high in 12, which passes (rev-vdW-DF2 was 1.0 decades off, too high in 10, and passes). The 43 full layers' densities were 27% off, which misses. On metals the outcome was right for 42 of 43 molecules that react on heating, and 18 of 27 that leave whole, which misses. Another 5 of its slowest cases hadn't ended. No rate was checked for a precursor of Mo, Ru or Hf, on a native oxide, or for any precursor on a layer.", "definitions": "Energies are electronic ones, in eV, with no zero-point term. A binding energy, a top and a reaction energy count from the surface and the molecule apart, and are negative where they lie lower. A reaction's top is its highest saddle, or what stands in for one, and its products may lie higher still. Its barrier is that top above the whole molecule's bound state, as it's given. No barrier was searched between that state and the gas or a path's start, so the desorption barrier is taken as the binding's size. A reaction's values are those of the site where its path was followed, and its product may lie lower at another. A table of the fastest reaction's rates takes each method's own fastest at each temperature. But on a layer each reaction's way in from the gas was followed too, and gives the top where it's the harder step. A layer's loss counts from the intact layer, with any co-reactant apart. It's that of one of the better-held molecules, so a weaker one may go sooner, and the last ones later. A method that has no value for it is given r²SCAN+rVV10's in the fates. Those and the uptakes are a freshly dosed layer's, before any co-reactant. A star marks what is bound to the surface, and ·H a molecule or ligand that has taken up a hydrogen.", "rates": {"about": "Rates are by transition-state theory, from each named method's energies on r²SCAN+rVV10's structures, with a value for each temperature. The spread is the range of the methods' logarithms. rev-vdW-DF2 and optB88-vdW are close kin, so their agreement shows little. Gases are ideal, with their translation, rigid rotation, symmetry number and spin. Calculated vibrations are r²SCAN+rVV10's harmonic ones, of the whole molecule and of the surface's light atoms that it engages. A small imaginary one counts as real, and any under 50 cm⁻¹ is raised to that. Vibrations from the clean face are r²SCAN+rVV10's harmonic ones for the same sort of state without the inhibitor, so they leave out any entropy that crowding takes. Estimated vibrations come from a rule of ours, which turns a gas's rigid motions into soft vibrations and is fitted to calculated ones, so their prefactors are only typical ones. On 919 calculated states, most of them outside that fit, it misses the free energy's thermal part by 12% on average (about 13-fold in a rate at 280 °C), and by far more with bulky ligands, so it's shifted to match a like calculated state where there is one. Every site is taken to cover 0.2 nm², to match the calculated one, to ignore its neighbours and to trap each molecule that strikes it while it's empty. Desorption follows from that by detailed balance. “At once” marks a constant over kT/h, about 10¹³ s⁻¹, where this theory fails and no spread is given. A reaction's rate is how fast an unreacted site is converted for good, if that were its only reaction. A product can fall back until its by-product leaves, or until a further step uses it up, which is assumed to take a second. Only the time that a site spends unreacted is counted, so a rate can exceed that step's. A reaction with no barrier, whose product lies below the bound molecule, is taken straight from the gas, with no wait as that molecule, so its rate is an upper limit. A layer's group that leaves as a molecule counts as lost only once it's in the gas. An H atom that splits off an arriving molecule on a metal is assumed not to return. The rate includes the wait for a molecule, so it can't exceed the collisions, and methods that all reach that limit may still differ on the barrier. Tunnelling, other conformers and a weakly bound molecule's free gliding are left out, so the spread isn't the whole error. These are single steps on an ideal face, and not rates of growth.", "celsius": [150, 250, 350], "pressures_Pa": {"precursor": 10, "inhibitor": 100, "co-reactant": 100}}, "surfaces": {"Cu(111)": {"is": "bare Cu(111)", "work_function_eV": {"r²SCAN+rVV10": 4.93}}, "HfO₂": {"is": "amorphous HfO₂ with 6.7 OH per nm²", "note": "This is one patch of 1.2 nm² of one glass, whose sites differ from each other and from other patches'.", "slab's_band_edges_from_the_vacuum_eV": {"r²SCAN+rVV10": {"highest_filled": -5.69, "lowest_empty": -1.4}, "HSE06-D3(BJ)": {"highest_filled": -6.39, "lowest_empty": -1.07}}}}, "precursor_on_the_clean_surfaces": {"Cu(111)": {"cell": "0.88 nm², 64 atoms before the gas, 4×4 k-points and 510 eV", "whole_molecule": {"held_by": "7 bonds between its Hf and the face's Cu and 8 bonds between its I and the face's Cu", "shortest_distances_Å": {"its Hf to the face's Cu": 2.39, "its I to the face's Cu": 2.74}, "its_most_stretched_bond": "Hf–I, by 10%", "bader_charge_of_the_bound_molecule_e": -0.05, "binding_energy_eV": {"r²SCAN+rVV10": -2.83, "rev-vdW-DF2": -2.14, "optB88-vdW": -2.1, "spread": "0.73 eV (26%)"}, "vibrations": "calculated", "desorption": {"log10_prefactor_per_second_at_250_C": 17.4, "log10_rate_constant_per_second": {"r²SCAN+rVV10": [-15.0, -8.8, -4.6], "rev-vdW-DF2": [-6.8, -2.1, 1.0], "optB88-vdW": [-6.3, -1.8, 1.3], "spread": [8.7, 7.0, 5.9]}}}, "fastest_reaction_by_r²SCAN+rVV10_at_250_C": {"equation": "HfI₄ → HfI₃* + I*", "doubts": ["Some of these results are doubtful; see the notes after them."], "sort": "scission of its Hf–I bond", "lengths_at_its_top_Å": {"Hf–I, parting": 3.89}, "bader_charge_of_the_gas's_atoms_at_its_end_e": 0.03, "barrier_eV": {"r²SCAN+rVV10": 0.2, "rev-vdW-DF2": 0.16, "optB88-vdW": 0.14, "spread": "0.06 eV (30%)"}, "top_eV": {"r²SCAN+rVV10": -2.63, "rev-vdW-DF2": -1.97, "optB88-vdW": -1.96, "spread": "0.67 eV (25%)"}, "reaction_energy_eV": {"r²SCAN+rVV10": -2.74, "rev-vdW-DF2": -2.12, "optB88-vdW": -2.14, "spread": "0.62 eV (23%)"}, "vibrations": "calculated", "log10_prefactor_per_second_at_250_C": 12.3, "notes_on_the_results": {"doubts": ["By r²SCAN+rVV10 at 250 °C its product mostly falls back, so its rate rests on the assumed further step, and would be higher if that is quicker, as when its parts move apart on the metal or one of them desorbs."]}}, "log10_rate_of_the_fastest_reaction_per_site_per_second": {"r²SCAN+rVV10": [-0.8, -0.6, -0.4], "rev-vdW-DF2": [0.0, 0.1, 0.1], "optB88-vdW": [0.8, 0.7, 0.6], "spread": [1.6, 1.3, 1.0]}}, "HfO₂": {"cell": "1.19 nm², 105 atoms before the gas, 1×1 k-points and 540 eV", "whole_molecule": {"held_by": "2 bonds between its Hf and the face's O, 1 bond between its I and the face's Hf and 1 hydrogen bond between its I and the face's H", "shortest_distances_Å": {"its Hf to the face's O": 2.12, "its I to the face's Hf": 3.34, "its I to the face's H": 2.65}, "its_most_stretched_bond": "Hf–I, by 9%", "bader_charge_of_the_bound_molecule_e": -0.06, "binding_energy_eV": {"r²SCAN+rVV10": -2.93, "rev-vdW-DF2": -2.4, "optB88-vdW": -2.66, "HSE06-D3(BJ)": -3.43, "ωB97M-V": -3.24, "spread": "1.03 eV (35%)"}, "vibrations": "calculated", "desorption": {"log10_prefactor_per_second_at_250_C": 18.2, "log10_rate_constant_per_second": {"r²SCAN+rVV10": [-15.3, -8.9, -4.6], "rev-vdW-DF2": [-9.0, -3.8, -0.3], "optB88-vdW": [-12.1, -6.3, -2.4], "HSE06-D3(BJ)": [-21.3, -13.7, -8.6], "ωB97M-V": [-19.0, -11.9, -7.1], "spread": [12.3, 9.9, 8.3]}}}, "fastest_reaction_by_r²SCAN+rVV10_at_250_C": {"equation": "O–H* + HfI₄ → O–HfI₃* + HI", "sort": "exchange of its I with the face's O–H", "lengths_at_its_top_Å": {"O–H, parting": 1.58, "H–I, forming": 1.71, "Hf–O, forming": 1.9}, "barrier_eV": {"r²SCAN+rVV10": 0.79, "rev-vdW-DF2": 0.67, "optB88-vdW": 0.68, "HSE06-D3(BJ)": 0.82, "ωB97M-V": 0.98, "spread": "0.31 eV (39%)"}, "top_eV": {"r²SCAN+rVV10": -2.14, "rev-vdW-DF2": -1.73, "optB88-vdW": -1.98, "HSE06-D3(BJ)": -2.61, "ωB97M-V": -2.26, "spread": "0.88 eV (41%)"}, "reaction_energy_with_the_by_product_in_the_gas_eV": {"r²SCAN+rVV10": -1.89, "rev-vdW-DF2": -1.6, "optB88-vdW": -1.78, "HSE06-D3(BJ)": -2.25, "ωB97M-V": -2.11, "spread": "0.65 eV (34%)"}, "desorption_barrier_of_the_by_product_eV": {"r²SCAN+rVV10": 0.52, "rev-vdW-DF2": 0.42, "optB88-vdW": 0.55, "HSE06-D3(BJ)": 0.69, "ωB97M-V": 0.59, "spread": "0.27 eV (52%)"}, "vibrations": "calculated and estimated", "log10_prefactor_per_second_at_250_C": 12.4}, "log10_rate_of_the_fastest_reaction_per_site_per_second": {"r²SCAN+rVV10": [3.8, 3.9, 3.9], "rev-vdW-DF2": [4.0, 3.9, 3.9], "optB88-vdW": [4.0, 3.9, 3.9], "HSE06-D3(BJ)": [2.7, 3.9, 3.9], "ωB97M-V": [2.3, 3.8, 3.9], "spread": [1.7, 0.1, 0.0]}, "other_reactions": [{"equation": "HfI₄ → HfI₃* + I*", "r²SCAN+rVV10": {"reaction_energy_eV": -2.54}, "notes_on_the_results": {"doubts": ["At 250 °C its product mostly falls back."]}}]}}, "inhibitor_on_the_clean_surfaces": {"Cu(111)": {"cell": "0.88 nm², 64 atoms before the gas, 4×4 k-points and 510 eV", "whole_molecule": {"held_by": "1 bond between its N and the face's Cu", "shortest_distances_Å": {"its N to the face's Cu": 2.07}, "bader_charge_of_the_bound_molecule_e": 0.04, "binding_energy_eV": {"r²SCAN+rVV10": -0.98, "rev-vdW-DF2": -0.78, "optB88-vdW": -0.84, "spread": "0.20 eV (20%)"}, "vibrations": "calculated", "desorption": {"log10_prefactor_per_second_at_250_C": 16.4, "log10_rate_constant_per_second": {"r²SCAN+rVV10": [6.1, 8.1, 9.4], "rev-vdW-DF2": [8.5, 10.0, 11.0], "optB88-vdW": [7.7, 9.4, 10.5], "spread": [2.4, 1.9, 1.6]}}}, "fastest_reaction_by_r²SCAN+rVV10_at_250_C": {"equation": "pyridine → C₅H₄N* + H*, by C–H scission", "doubts": ["Some of these results are doubtful; see the notes after them."], "sort": "scission of one of its C–H bonds", "lengths_at_its_top_Å": {"C–H, parting": 1.57}, "bader_charge_of_the_gas's_atoms_at_its_end_e": -0.69, "barrier_eV": {"r²SCAN+rVV10": 1.07, "rev-vdW-DF2": 1.16, "optB88-vdW": 1.27, "spread": "0.20 eV (19%)"}, "top_eV": {"r²SCAN+rVV10": 0.09, "rev-vdW-DF2": 0.39, "optB88-vdW": 0.43, "spread": "0.34 eV"}, "reaction_energy_eV": {"r²SCAN+rVV10": -0.76, "rev-vdW-DF2": -0.35, "optB88-vdW": -0.32, "spread": "0.44 eV (58%)"}, "vibrations": "calculated", "log10_prefactor_per_second_at_250_C": 12.6, "notes_on_the_results": {"doubts": ["By r²SCAN+rVV10 at 250 °C its H could return within a second, so its rate holds only if that H is carried off."]}}, "log10_rate_of_the_fastest_reaction_per_site_per_second": {"r²SCAN+rVV10": [1.1, 1.2, 1.3], "rev-vdW-DF2": [-2.3, -1.6, -1.1], "optB88-vdW": [-2.8, -2.0, -1.4], "spread": [3.9, 3.2, 2.7]}}, "HfO₂": {"cell": "1.19 nm², 105 atoms before the gas, 1×1 k-points and 540 eV", "whole_molecule": {"held_by": "1 bond between its N and the face's Hf", "shortest_distances_Å": {"its N to the face's Hf": 2.52}, "bader_charge_of_the_bound_molecule_e": 0.04, "binding_energy_eV": {"r²SCAN+rVV10": -1.37, "rev-vdW-DF2": -1.19, "optB88-vdW": -1.4, "HSE06-D3(BJ)": -1.48, "ωB97M-V": -1.47, "spread": "0.29 eV (21%)"}, "vibrations": "calculated", "desorption": {"log10_prefactor_per_second_at_250_C": 17.0, "log10_rate_constant_per_second": {"r²SCAN+rVV10": [2.2, 5.1, 7.0], "rev-vdW-DF2": [4.3, 6.8, 8.4], "optB88-vdW": [1.8, 4.7, 6.7], "HSE06-D3(BJ)": [0.9, 4.0, 6.1], "ωB97M-V": [1.0, 4.1, 6.2], "spread": [3.4, 2.8, 2.3]}}}, "reactions": "None was found, of the sorts that are searched."}}, "inhibitor_layers": {"Cu(111)": {"form": "a layer of C₅H₄N from pyridine, held by N–Cu and C–Cu bonds (pyridine → C₅H₄N* + ½ H₂)", "molecules_in_the_cell": 7, "molecules_per_nm2": 4.7, "height_Å": 5.3, "bonds_to_the_face": {"C–Cu": {"for_each_molecule": 1.7, "mean_Å": 2.06}, "N–Cu": {"for_each_molecule": 1.0, "mean_Å": 2.0}}, "share_of_the_face_hidden_from_above": 0.95, "widest_opening_from_above_Å": 1.0, "widest_opening_with_one_missing_Å": 2.7, "energy_of_adding_the_first_eV": {"r²SCAN+rVV10": -0.44, "rev-vdW-DF2": -0.2, "optB88-vdW": -0.22, "spread": "0.24 eV (55%)"}, "loss_by_H₂O": {"equation": "C₅H₄N* + H₂O → pyridine + OH*", "doubts": ["Some of these results are doubtful; see the notes after them."], "top_eV": {"r²SCAN+rVV10": 0.66, "rev-vdW-DF2": 0.75, "optB88-vdW": 0.67, "spread": "0.09 eV (14%)"}, "reaction_energy_with_the_by_product_in_the_gas_eV": {"r²SCAN+rVV10": 0.17, "rev-vdW-DF2": 0.15, "optB88-vdW": 0.19, "spread": "0.04 eV (24%)"}, "vibrations": "calculated", "log10_rate_per_molecule_per_second": {"r²SCAN+rVV10": [-5.6, -4.2, -3.2], "rev-vdW-DF2": [-6.6, -5.0, -3.9], "optB88-vdW": [-5.8, -4.3, -3.3], "spread": [1.0, 0.8, 0.7]}, "notes_on_the_results": {"doubts": ["A stretch of its way has no located saddle, and a higher one may lie there."]}}, "notes_on_the_results": {"doubts": ["At 200 °C, with the inhibitor at 100 Pa and what it gives off at 0.1 Pa, this layer's free energy is about 0.8 eV a cell above that of a layer of 2 molecules, by r²SCAN+rVV10 and a lone molecule's thermal terms. So it would fill only with more of the inhibitor, or less of that gas."]}}, "HfO₂": {"form": "a layer of whole pyridine molecules (pyridine → pyridine*)", "doubts": ["Some of these results are doubtful; see the notes after them."], "molecules_in_the_cell": 2, "molecules_per_nm2": 1.7, "height_Å": 3.2, "bonds_to_the_face": {"N–Hf": {"for_each_molecule": 1.0, "mean_Å": 2.47}}, "share_of_the_face_hidden_from_above": 0.38, "widest_opening_from_above_Å": 7.4, "widest_opening_with_one_missing_Å": 9.1, "face's_protons_left_in_the_cell": {"O–H": 8}, "energy_of_adding_the_first_eV": {"r²SCAN+rVV10": -1.37, "rev-vdW-DF2": -1.19, "optB88-vdW": -1.4, "HSE06-D3(BJ)": -1.48, "ωB97M-V": -1.47, "spread": "0.29 eV (21%)"}, "notes_on_the_results": {"doubts": ["By r²SCAN+rVV10 this form wouldn't be taken up in 100 s at 100 Pa and then stay for a second, between 100 and 300 °C, so the layer may not form.", "The layer that we call full hides 38% of the face, not counting the face's own groups, and has an opening 7.4 Å wide. One more molecule can be added, and only our criterion on its energy stops the layer there."]}}}, "precursor_on_a_full_layer": {"Cu(111)": {"note": "These take the layer as given, though r²SCAN+rVV10 doesn't show it to stay at 350 °C.", "cell": "1.48 nm², with 178 atoms in the slab and its layer, 2×2 k-points and a cutoff of 510 eV", "whole_molecule": {"held_by": "no bond or hydrogen bond, going by distances", "shortest_distances_Å": {"its I to an inhibitor's H": 3.23}, "height_of_its_Hf_above_the_undisturbed_layer's_highest_heavy_atom_Å": 4.1, "bader_charge_of_the_bound_molecule_e": -0.25, "binding_energy_eV": {"r²SCAN+rVV10": -0.61, "rev-vdW-DF2": -0.57, "optB88-vdW": -0.77, "spread": "0.20 eV (33%)"}, "vibrations": "estimated", "desorption": {"log10_prefactor_per_second_at_250_C": 17.8, "log10_rate_constant_per_second": {"r²SCAN+rVV10": [11.9, 13.0, "at once"], "rev-vdW-DF2": [12.3, "at once", "at once"], "optB88-vdW": [10.0, 11.5, 12.5], "spread": [2.3, null, null]}}}, "fastest_reaction_by_r²SCAN+rVV10_at_250_C": {"equation": "HfI₄ → HfI₃* + I*", "doubts": ["Some of these results are doubtful; see the notes after them."], "sort": "scission of its Hf–I bond", "lengths_at_its_top_Å": {"Hf–I, parting": 3.63}, "barrier_eV": {"r²SCAN+rVV10": 0.87, "rev-vdW-DF2": 1.16, "optB88-vdW": 1.19, "spread": "0.32 eV (37%)"}, "top_eV": {"r²SCAN+rVV10": 0.26, "rev-vdW-DF2": 0.59, "optB88-vdW": 0.42, "spread": "0.33 eV (127%)"}, "reaction_energy_eV": {"r²SCAN+rVV10": 0.06, "rev-vdW-DF2": 0.44, "optB88-vdW": 0.31, "spread": "0.38 eV"}, "vibrations": "from the clean face and estimated", "log10_prefactor_per_second_at_250_C": 12.7, "notes_on_the_results": {"doubts": ["By r²SCAN+rVV10 at 250 °C its product mostly falls back, so its rate rests on the assumed further step, and would be higher if that is quicker.", "The search moved inhibitors by up to 2.2 Å across the face, and the energies include that. No barrier to those moves was calculated, so the layer may block more than this shows."]}}, "log10_rate_of_the_fastest_reaction_per_site_per_second": {"r²SCAN+rVV10": [-15.1, -14.8, -14.6], "rev-vdW-DF2": [-19.7, -18.5, -17.7], "optB88-vdW": [-18.1, -17.2, -16.6], "spread": [4.6, 3.7, 3.1]}}, "HfO₂": "It wasn't calculated, since this layer isn't shown to stay at any of these temperatures, by any of the methods."}, "precursor_on_a_layer_with_one_molecule_missing": {"Cu(111)": {"note": "These take the layer as given, though r²SCAN+rVV10 doesn't show it to stay at 350 °C.", "cell": "1.48 nm², with 168 atoms in the slab and its layer, 2×2 k-points and a cutoff of 510 eV", "doubts": ["Some of these results are doubtful; see the notes after them."], "not_searched": ["The products of scission of its Hf–I bond didn't keep their bonds as DFT relaxed them."], "whole_molecule": {"held_by": "bonding of its Hf to the face's Cu, bonding of its Hf to an inhibitor's N and bonding of its I to the face's Cu", "shortest_distances_Å": {"its I to the face's Cu": 2.59, "its Hf to an inhibitor's N": 2.25, "its Hf to the face's Cu": 2.57}, "height_of_its_Hf_above_the_undisturbed_layer's_highest_heavy_atom_Å": -1.9, "bader_charge_of_the_bound_molecule_e": 0.06, "binding_energy_eV": {"r²SCAN+rVV10": -1.67, "rev-vdW-DF2": -1.13, "optB88-vdW": -1.22, "spread": "0.54 eV (32%)"}, "vibrations": "estimated", "desorption": {"log10_prefactor_per_second_at_250_C": 18.2, "log10_rate_constant_per_second": {"r²SCAN+rVV10": [-1.0, 2.7, 5.2], "rev-vdW-DF2": [5.5, 7.9, 9.5], "optB88-vdW": [4.5, 7.1, 8.9], "spread": [6.5, 5.2, 4.3]}}}, "fastest_reaction_by_r²SCAN+rVV10_at_250_C": {"equation": "[C₅H₄N]* + HfI₄ → I* + [C₅H₄N]HfI₃*, where the inhibitor's group is in square brackets", "doubts": ["Its way in between the inhibitors wasn't followed all the way from the gas, and may have a higher point.", "Some of these results are doubtful; see the notes after them."], "sort": "an attack at the N that anchors the inhibitor, with a ligand going to the face's Cu", "reaction_energy_eV": {"r²SCAN+rVV10": -1.81, "rev-vdW-DF2": -1.61, "optB88-vdW": -1.88, "spread": "0.27 eV (15%)"}, "vibrations": "estimated", "notes_on_the_results": {"doubts": ["No barrier was found on the path to its product. By r²SCAN+rVV10 at 250 °C its product mostly falls back, so its rate rests on the assumed further step, and would be higher if that is quicker.", "That nothing hinders its way from the gas is the learned potential's finding alone.", "Its product is a neutral HfC₅H₄NI₃ with no bond to the face or the layer, which could desorb. That wasn't calculated, so its rate isn't that of anything's staying, and leaves out any escape before that product falls back."]}}, "log10_rate_of_the_fastest_reaction_per_site_per_second": {"r²SCAN+rVV10": [4.0, 2.5, -0.2], "rev-vdW-DF2": [3.8, 0.6, -1.8], "optB88-vdW": [4.0, 3.2, 0.4], "spread": [0.2, 2.6, 2.2]}, "notes_on_the_results": {"doubts": ["The search moved inhibitors by up to 2.4 Å across the face, and the energies include that. No barrier to those moves was calculated, so the layer may block more than this shows."]}}, "HfO₂": "It wasn't calculated, since this layer isn't shown to stay at any of these temperatures, by any of the methods."}, "comparison": {"about": "These are calculated steps on ideal slabs, and no forecast of whether or where a film grows, even where the methods agree. A rule that we built on such steps called 22 of 50 published cases of selective deposition rightly (44%), where always saying “no selectivity” gets 25. What follows comes from the same states as the rates above. The precursor's uptake is how often an empty site gains it for at least a second. Where the bound molecule stays that long, every collision is assumed to count, less any that a calculated saddle before that state turns back. Otherwise it's the collisions times the chance of its likeliest reaction that leaves its central atom there. It has a range where a product can fall back or carry that atom off, or where the whole molecule, if it ignored its neighbours, would fill most sites but leaves within a second, as the further step that uses that state up takes a second or no time. Where r²SCAN+rVV10 has a by-product leave within that second, its calculated exit is the further step, and gives no range. By our own criterion the inhibitor stays where a lone molecule takes the layer's form within 100 s at 100 Pa, and then can't return to the gas within a second. A form that loses an H to a metal, or an acidic one to a bare metallic nitride's N or a metal's adsorbed O (whose hop to the metal is assumed), stays instead unless it's over 0.2 eV uphill in free energy, with that H adsorbed or gone as H₂ at 0.1 Pa, and always where we lack the H's energy. The layer is then taken to be complete, unless heat removes one of its molecules, or takes one over the top of a scission on a metal (other than a β hydrogen's), within a second, which may only thin it, and the precursor then has no rate. Nor has it where a form that wouldn't last crosses such a top, or loses one of two fragments other than H, sooner than it returns to the gas. Otherwise, where no form stays the surface is taken to be clean, though a few molecules may still break there, and where only another form does, whose layer wasn't calculated, the precursor has no rate. A layer is full by our own cut-off on what a further molecule gains, and a missing molecule's site is as it was before the inhibitor came. Further bonds, cross-links and reactions of a molecule's leftover ligands are left out, and only a few sorts of loss were searched. A form that has given off a by-product is assumed not to return, though on a hydroxylated oxide it might, by taking a neighbouring OH's proton.", "the_inhibitor's_fate": {"Cu(111)": {"note": "These leave out its decomposition, which has no calculated rate.", "r²SCAN+rVV10": ["stays but may not fill its layer", "stays only if its by-product can't return", "doesn't stay"], "rev-vdW-DF2": ["doesn't stay", "doesn't stay", "doesn't stay"], "optB88-vdW": ["doesn't stay", "doesn't stay", "doesn't stay"]}, "HfO₂": {"r²SCAN+rVV10": ["doesn't stay", "doesn't stay", "doesn't stay"], "rev-vdW-DF2": ["doesn't stay", "doesn't stay", "doesn't stay"], "optB88-vdW": ["doesn't stay", "doesn't stay", "doesn't stay"], "HSE06-D3(BJ)": ["doesn't stay", "doesn't stay", "doesn't stay"], "ωB97M-V": ["doesn't stay", "doesn't stay", "doesn't stay"]}}, "log10_of_the_precursor's_uptake_on_Cu(111)_over_that_on_HfO₂": {"without the inhibitor": {"r²SCAN+rVV10": [0.0, 0.0, 0.0], "rev-vdW-DF2": [0.0, 0.0, -0.9], "optB88-vdW": [0.0, 0.0, -0.8], "spread": [0.0, 0.0, 0.9]}}, "at_250_C": {"the inhibitor": "By r²SCAN+rVV10, on Cu(111) the inhibitor stays only if its by-product can't return, and on HfO₂ it doesn't stay. On Cu(111) the layer's form lasts only if the H that it loses is carried off. On Cu(111) the full layer's free energy is about 1.2 eV a cell above that of the clean face, with its by-product at 0.1 Pa, so it may not fill. On Cu(111) no rate is given for the layer's loss by heat. By rev-vdW-DF2 and optB88-vdW, on Cu(111) it doesn't stay.", "without the inhibitor": "By r²SCAN+rVV10, on Cu(111) the precursor binds by 2.8 eV and stays, and is assumed to be taken up at every collision, which is an upper limit, as any barrier on its way in is left out. On HfO₂ the precursor binds by 2.9 eV and stays, and is assumed to be taken up at every collision, which is an upper limit, as any barrier on its way in is left out. Its calculated uptake is within tenfold on the two by all 3 methods. It's over 1 s⁻¹ on both by all 3 methods."}}}